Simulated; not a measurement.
{"formula": "MnGe3I8", "space_group": "R-3m", "property": "band gap", "method": {"name": "HSE06, without phonons or spin–orbit coupling, but for the values that name the coupling", "program": "dft", "known_error": "We have no test on such magnets, and in our tests on 44 magnetic insulators of 3d metals HSE06 missed the measured gap by 0.7 eV on average."}, "notes": ["Whether the gap is direct is judged in the zone of the magnetic cell, which is twice as large as the crystal's primitive cell and folds its bands.", "Excitations within a partly filled d shell can absorb light far below this gap.", "That is with the moments along c, and is only an estimate, since a magnet's band edges may be other states in the two methods.", "The remaining notes are on the crystal's structure and ground state.", "r²SCAN+U+rVV10 can choose the wrong magnetic order, or give one to a crystal that really has none."], "values": {"band_gap_eV": 2.86, "gap_type": "indirect", "least_direct_gap_eV": 3.0, "band_gap_with_spin_orbit_eV": 2.76, "sizes_of_the_largest_moments_within_atomic_spheres_μB": {"Mn": 4.63}}, "structure": {"cell": {"a": 8.416, "c": 20.736}, "sites": [["Mn", "3a", 0, 0, 0], ["Ge", "9e", 0.5, 0, 0], ["I", "6c", 0, 0, 0.2487], ["I", "18h", 0.163, 0.837, 0.0825]], "relaxed_in": "r²SCAN+U+rVV10 (U = 1.7 eV on Mn)", "starting_structure": "a calculated one from the Alexandria database"}, "ground_state": {"method": "r²SCAN+U+rVV10", "program": "dft", "energy_above_hull_meV_per_atom": 3, "band_gap_eV": 2.44, "band_gap_with_spin_orbit_eV": 2.35, "magnetic_order": "antiferromagnetic"}, "notes_on_the_results": {"notes": ["The gap with spin–orbit coupling is HSE06's, less the 0.10 eV that the coupling takes from the gap in r²SCAN+U+rVV10 on this structure.", "The remaining notes are on the crystal's structure and ground state.", "The crystal's relaxation began in space group C2/m with 12 atoms in the primitive cell, and ended within 0.03 Å of the higher symmetry of space group R-3m.", "The spins lie 8.4 Å or more apart and hardly couple, so they would be paramagnetic at all but the lowest temperatures."]}, "run_times": {"this_property": ["HSE06 single point with band energies (24 atoms, 8 k-points, bands at 8 k-points, spin-polarised): 1.9 min on 32 vCPUs (AMD EPYC).", "PBEsol+U single point (24 atoms, 4 k-points, spin-polarised): 13 s on 4 vCPUs (AMD EPYC).", "HSE06 single point (24 atoms, 8 k-points, spin-polarised): 29 s on 32 vCPUs (Intel Xeon).", "Together these used 78 vCPU-minutes."]}}